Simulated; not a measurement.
{"formula": "Ti4VCo5", "space_group": "P4/mmm", "property": "plasma frequency and Fermi velocity", "method": {"name": "r²SCAN", "program": "The DFT code and BoltzTraP2 26.3.1", "known_error": "In our tests on 28 metals, its plasma frequencies missed the measured ones by 13% in the median and were mostly too high, most of all in the magnets Fe and FeSn, at 1.7 and 2.6 times the measured."}, "notes": ["BoltzTraP2 interpolated the bands from 972 irreducible k-points. The sums over the Fermi surface are at 300 K, without spin–orbit coupling. The plasma frequency is Drude's, unscreened. All electrons are taken to have one mean free path λ, which isn't calculated. Correlations that make electrons heavier are left out.", "These are the figures of the magnetic order that is given, and can change much with that order.", "The remaining notes are on the crystal's structure and ground state.", "r²SCAN puts the magnetic metals Cr, Fe and Co too low in energy beside many of their compounds, so one that has been made can seem unstable, most of all where that element is among its competing phases.", "r²SCAN can give a metal moments that are too large, or that the real one lacks, and can choose the wrong order."], "structure": {"cell": {"a": 2.974, "c": 14.784}, "sites": [["Ti", "2g", 0, 0, 0.1951], ["Ti", "2g", 0, 0, 0.3984], ["V", "1a", 0, 0, 0], ["Co", "1d", 0.5, 0.5, 0.5], ["Co", "2h", 0.5, 0.5, 0.0967], ["Co", "2h", 0.5, 0.5, 0.2974]], "relaxed_in": "r²SCAN", "starting_structure": "a calculated one from the Alexandria database"}, "values": {"plasma_frequency_eV": 3.78, "rms_fermi_velocity_1e5_m_per_s": 3.76, "resistivity_times_mean_free_path_1e-16_ohm_m2": 13.7, "lowest_plasma_frequency_eV": 3.28, "highest_plasma_frequency_eV": 4.01, "resistivity_times_mean_free_path_along_best_axis_1e-16_ohm_m2": 12.5, "resistivity_times_mean_free_path_along_worst_axis_1e-16_ohm_m2": 17.1, "spin_polarisation_of_current_percent": 53}, "ground_state": {"method": "r²SCAN", "program": "dft", "energy_above_hull_meV_per_atom": 3, "magnetic_order": "ferromagnetic"}, "notes_on_the_results": {"notes": ["The plasma frequency is 4.01 eV in the ab plane and 3.28 along c, with a root mean square of 3.78.", "The resistivity times λ is 12.5 × 10⁻¹⁶ Ω m² in the ab plane and 17.1 along c, with a harmonic mean of 13.7.", "The mean plasma frequency is 3.31 eV for the majority spin and 1.83 eV for the minority spin, which add in squares. In these sums the two spins have 0.42 and 0.09 states per eV and atom, with root-mean-square velocities of 3.63 and 4.30 × 10⁵ m/s. With one relaxation time, the current's spin polarisation is 53%, in favour of the majority spin."]}, "run_times": {"this_property": ["r²SCAN single point with band energies, 8 runs (10 atoms, 676 k-points, spin-polarised): from 15 s (bands at 77 k-points) to 33 s (bands at 320 k-points) on 16 vCPUs (AMD EPYC), summing to 3.6 min.", "BoltzTraP2, band interpolation and Boltzmann transport, 4 runs (10 atoms, 17 bands): from 6 s (77 irreducible k-points) to 11 s (972 irreducible k-points) on 4 vCPUs (Intel Xeon), summing to 31 s.", "Together these used 59 vCPU-minutes."]}}